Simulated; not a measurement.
{"formula": "AgCuIn2Se4", "space_group": "I-4", "property": "band gap", "method": {"name": "HSE06, without phonons or spin–orbit coupling, but for the values that name the coupling", "program": "dft", "known_error": "In our tests on 80 compounds of Cu or Ag, HSE06 missed the measured gap by 0.35 eV on average, and was usually too narrow."}, "notes": ["The change that spin–orbit coupling makes to the gap is from HSE06 made self-consistent with it."], "values": {"band_gap_eV": 0.82, "gap_type": "direct", "valence_top_at": "Γ", "conduction_bottom_at": "Γ", "least_direct_gap_eV": 0.82, "band_gap_with_spin_orbit_eV": 0.74, "least_direct_gap_with_spin_orbit_eV": 0.74}, "measured": ["Measured on In2CuAgSe4 (alloy, I-42d): band gap 1.14 eV (film, optical absorption).", "Measured on In2CuAgSe4 (alloy, I-42d): band gap 1.09 eV (film, 300 K, optical transmission)."], "structure": {"cell": {"a": 5.914, "c": 11.824}, "sites": [["Ag", "2a", 0, 0, 0], ["Cu", "2c", 0, 0.5, 0.25], ["In", "2b", 0, 0, 0.5], ["In", "2d", 0, 0.5, 0.75], ["Se", "8g", 0.234, 0.2628, 0.3678]], "relaxed_in": "r²SCAN+rVV10", "starting_structure": "a calculated one from the Materials Project"}, "ground_state": {"method": "r²SCAN+rVV10", "program": "dft", "energy_above_hull_meV_per_atom": 4, "band_gap_eV": 0.11, "magnetic_order": "none"}, "run_times": {"this_property": ["HSE06 single point, 2 runs (8 atoms, 75 k-points): 58 to 81 s each on 16 vCPUs.", "HSE06 single point with band energies (8 atoms, 75 k-points, bands at 3 k-points): 1.7 min on 16 vCPUs (AMD EPYC).", "r²SCAN+SOC single point with band energies (8 atoms, 75 k-points, with a search for the band edges): 2.0 min on 16 vCPUs (AMD EPYC).", "HSE06+SOC single point (8 atoms, 75 k-points): 9.2 min on 16 vCPUs (AMD EPYC).", "HSE06+SOC single point with band energies (8 atoms, 75 k-points, bands at 3 k-points): 5.8 min on 32 vCPUs (AMD EPYC).", "r²SCAN single point, 2 runs (8 atoms): 12 s (4×4×4 k-mesh) and 22 s (200 k-points) on 4 vCPUs.", "r²SCAN single point with band energies, 3 runs (8 atoms, 128 k-points): from 25 s (bands at 3 k-points) to 70 s (bands at 97 k-points) on 4 vCPUs (AMD EPYC), summing to 2.0 min.", "Together these used 7.3 vCPU-hours."]}}